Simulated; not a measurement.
{"formula": "BaAg2GeTe3S", "space_group": "P1", "property": "orbital make-up of the electronic states", "method": {"name": "r²SCAN+rVV10, with Löwdin's projections of the states", "program": "our DFT code", "known_error": "In our tests on 61 crystals, our DFT code and VASP agreed within 0.05 eV on a centre and 1 point on a share nine times in ten, but another choice of orbitals often changes a share by 10 to 60% of itself, and typically moves a centre by 0.1 eV, or by 0.3 for an early metal's d and 0.7 for a metal's p."}, "notes": ["Our DFT code projects the states on free atoms' orbitals, made orthogonal by Löwdin's method, and our own script averages over energy, so counts and shares are approximate.", "A shell's centre is the mean energy of the middle 80% of its filled states, over all its element's atoms, and its marks are the means around their 10% and 90% points. Its count includes its share of the bonds, so a formally empty shell has one too.", "The shares of the highest filled and the lowest empty state are means over any states that are degenerate with them. Those within 0.3 eV can differ, since a flatter band nearby can outweigh that state.", "The rest of the states lies in shells that aren't named, such as most elements' outer s, or in no orbital, as between the atoms. Most metals' empty p shells aren't projected on, so their neighbours' counts and shares take in part of that weight.", "The empty d shell of Ba is projected on for the shares, and not for the counts.", "The d shell of Ba is wide enough to take in part of the neighbours' states, so its weight in the filled states can be too high.", "These states are calculated without spin–orbit coupling, which would split Ba 5p and Te 5p.", "The remaining notes are on the crystal's structure and ground state.", "r²SCAN+rVV10 puts Cu's and Ag's filled d levels too high, so such a compound's gap is typically 0.6 to 1.1 eV too narrow, and can close."], "caution": "The crystal's structure or ground state is in some doubt; see the notes after the results.", "values": {"filled_shells": {"Ag 4d": {"electrons_per_atom": 9.9, "centre_eV": -4.32, "lower_mark_eV": -5.2, "upper_mark_eV": -2.8}, "Ba 5p": {"electrons_per_atom": 6.0, "centre_eV": -13.82, "lower_mark_eV": -14.1, "upper_mark_eV": -13.3}, "Ge 4s": {"electrons_per_atom": 1.4, "centre_eV": -10.09, "lower_mark_eV": -14.3, "upper_mark_eV": -6.6}, "Ge 4p": {"electrons_per_atom": 2.4, "centre_eV": null, "lower_mark_eV": null, "upper_mark_eV": -2.7}, "Te 5s": {"electrons_per_atom": 1.8, "centre_eV": -11.32, "lower_mark_eV": -12.5, "upper_mark_eV": -7.1}, "Te 5p": {"electrons_per_atom": 4.7, "centre_eV": -2.77, "lower_mark_eV": -5.4, "upper_mark_eV": -1.1}, "S 3p": {"electrons_per_atom": 4.9, "centre_eV": -3.59, "lower_mark_eV": -6.3, "upper_mark_eV": -1.5}}, "shares_within_0.3_eV_of_the_valence_band_top_percent": {"Te 5p": 62, "Ag 4d": 17, "S 3p": 11, "Ba 5d": 2, "Ge 4s": 1, "Ge 4p": 1, "Te 5s": 1, "the rest": 5}, "shares_within_0.3_eV_of_the_conduction_band_bottom_percent": {"Te 5p": 39, "Ge 4s": 24, "Ba 5d": 13, "S 3p": 9, "Ag 4d": 4, "Ge 4p": 2, "the rest": 9}, "shares_of_the_highest_filled_state_percent": {"Te 5p": 59, "Ag 4d": 13, "S 3p": 10, "Ge 4s": 7, "Ba 5d": 5, "the rest": 4}, "shares_of_the_lowest_empty_state_percent": {"Te 5p": 40, "Ge 4s": 19, "Ba 5d": 12, "S 3p": 11, "Ag 4d": 8, "Ge 4p": 1, "the rest": 8}}, "structure": {"cell": {"a": 6.524, "b": 7.013, "c": 6.829, "alpha": 114.2, "beta": 114.47, "gamma": 98.97}, "sites": [["Ag", "1a", 0, 0, 0], ["Ag", "1a", 0.2542, 0.241, 0.8432], ["Ba", "1a", 0.2477, 0.6668, 0.5414], ["Ge", "1a", 0.6744, 0.2162, 0.5119], ["Te", "1a", 0.6694, 0.2011, 0.1248], ["Te", "1a", 0.7518, 0.8579, 0.4951], ["Te", "1a", 1.0478, 0.5688, 0.9251], ["S", "1a", 0.3159, 0.2054, 0.4721]], "relaxed_in": "r²SCAN+rVV10", "starting_structure": "a calculated one from the Open Quantum Materials Database"}, "ground_state": {"method": "r²SCAN+rVV10", "program": "our DFT code", "energy_above_hull_meV_per_atom": 49, "magnetic_order": "none"}, "notes_on_the_results": {"notes": ["Part of Ge 4p lies far down, among the s bands, which pull its lower mark down to −12.2 eV, and can pull its centre too, which comes out at −5.78 eV, so neither is given as a value.", "Energies are from the valence-band top, and states are counted down to −12 eV, or −17 for Ba 5p, Ge 4s, Ge 4p, Te 5s, Te 5p and S 3p. A shell may have gaps between its marks, so its centre is a mean and needn't be a level. Weight in a distant band can pull a mark far out, and the centre too.", "The highest energy at which Ba 5p holds most of the states is −13.46 eV, and the next band begins 1.05 eV above that.", "The remaining notes are on the crystal's structure and ground state.", "The crystal's relaxation moved far from the starting structure."]}, "run_times": {"this_property": ["Our DFT code, r²SCAN+rVV10 single point with density of states, 2 runs (8 atoms, 150 k-points, 1,100-point k-mesh for the density of states): 90 s to 2.3 min each on 16 vCPUs (AMD EPYC).", "Of these, the runs added for the analysis of the shells (methods run: r²SCAN+rVV10) used 24 vCPU-minutes.", "Of these, the runs added for the analysis of the band edges (methods run: r²SCAN+rVV10) used 37 vCPU-minutes.", "A calculation may also rest on runs that weren't added for it."]}}